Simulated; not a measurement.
{"formula": "Tl3Ce3PaS8", "space_group": "R-3m", "property": "magnetic ordering temperature, exchange couplings and magnons", "method": {"name": "r²SCAN linear response, with a classical Monte Carlo", "program": "The DFT code and UppASD 6.0.2", "known_error": "Our tests had too few crystals with such spins to give its error."}, "notes": ["These values belong to the calculated collinear order, which may well not be the real one, and another order would have others.", "Because of the f moments of Ce and Pa, none of the figures below is given as a value.", "The spins are turned slightly, with all the electrons free to relax, and the energy is mapped on E = −Σ J e·e over pairs of unit vectors, so a positive J favours parallel spins.", "The response is on a k-mesh of 32 points, with 312 empty bands and a smearing of 0.05 eV.", "The Curie–Weiss temperature is much rougher than an ordering temperature, and can have the wrong sign where couplings compete.", "With the same couplings, quantum spins S would have mean-field and Curie–Weiss temperatures (S + 1)/S times as large as these classical ones.", "The remaining notes are on the crystal's structure and ground state.", "Few compounds of Pa have been made, so a missing competing phase is likelier than usual.", "r²SCAN leaves the 4f electron of trivalent Ce at the Fermi level, which can make an insulator a metal. A partly filled 4f shell has several states in r²SCAN, and a calculation can end in one that is up to 0.1 eV per atom above the lowest.", "A partly filled 5f shell has several states in r²SCAN, and a calculation can end in one that is up to 0.1 eV per atom above the lowest, with another gap and another ranking of the magnetic orders.", "r²SCAN puts the filled 5f levels of protactinium too high and the empty ones too low, so the real gap may be much wider than r²SCAN's.", "With spin–orbit coupling a gap in r²SCAN+rVV10 is usually too narrow, so it needn't be nearer the real one than the gap without.", "r²SCAN+rVV10 can choose the wrong magnetic order, or give one to a crystal that really has none."], "caution": "Some of these results are doubtful; see the notes after them.", "values": {"neel_temperature_K": null}, "structure": {"cell": {"a": 8.352, "c": 22.153}, "sites": [["Tl", "9d", 0.5, 0, 0.5], ["Ce", "9e", 0.5, 0, 0], ["Pa", "3a", 0, 0, 0], ["S", "6c", 0, 0, 0.2651], ["S", "18h", 0.1598, 0.8402, 0.0666]], "relaxed_in": "r²SCAN+rVV10", "starting_structure": "a calculated one from the Alexandria database"}, "ground_state": {"method": "r²SCAN+rVV10", "program": "dft", "energy_above_hull_meV_per_atom": 49, "magnetic_order": "antiferromagnetic", "kind_of_order_is_decided_in_this_method": false}, "notes_on_the_results": {"notes": ["In this calculation it is an insulator. Its spins are Ce 1.01 and Pa 0.96 μB, with what they induce around them. Spin–orbit coupling is left out, and the functional describes the f moments of Ce and Pa badly, so what follows may be far from the truth.", "The chief couplings in meV, each with the first atom's number of such neighbours and how their spins lie: Ce–Ce +0.09 (4 at 4.18 Å, parallel), +0.05 (4 at 7.23 Å, parallel); Ce–Pa +0.42 (2 at 4.18 Å, parallel), +0.22 (2 at 7.23 Å, parallel); Pa–Pa −0.04 (6 at 8.35 Å, parallel), −0.02 (6 at 8.82 Å, opposed).", "All of one atom's couplings add up to: Ce +1.81, Pa +3.60 meV. In such a sum each counts as positive where it favours this order. The model fades them out between 7 and 14 Å, and each sum is of the faded ones, though the chief couplings are given whole. In the model, parallel spins lie 0.03 meV per spin below this order, with the structure held.", "Cooled in UppASD, the model ends in another collinear order, 0.03 meV per spin below this order. That gain is 2.3% of the cooled state's energy. In that state the Pa–Pa pairs at 8.82 Å that are opposed in this order have a mean cosine of +1.00, and the Ce–Pa pairs at 9.76 Å that are opposed in this order have a mean cosine of +1.00.", "In a classical Monte Carlo (UppASD) the cooled state orders at 6.0 K, against 9.4 K in mean field. That state isn't the collinear order that was calculated. In one direction its order has next to no stiffness, since its layers or chains are hardly coupled or since couplings cancel, and a lone layer or chain of such spins never quite orders. So the Monte Carlo's figure is only an estimate: the temperature at which the order spreads across the finite sample that was simulated, or across one of its layers. Whether and where the real crystal orders would depend on its anisotropy and on quantum fluctuations, which are left out. The Curie–Weiss temperature is +8.8 K for these classical spins.", "In our tests this response put near neighbours' couplings up to about 4 meV too far in favour of the order that it started from. With couplings as weak as these, that can decide whether the order is stable, and raise its temperature and its magnons' energies and speeds.", "The remaining notes are on the crystal's structure and ground state.", "The ground state's moments on protactinium are the spins alone, without the orbital moments that spin–orbit coupling brings. The real moments on protactinium, and their order, may be quite different, or they may vanish.", "The ground state's band edges weren't searched for again with spin–orbit coupling, so its gap with that may be too wide."]}, "run_times": {"this_property": ["r²SCAN single point (30 atoms, 25 k-points, spin-polarised, light settings): 47 s on 16 vCPUs (Intel Xeon).", "r²SCAN single point with exchange couplings (30 atoms, 32 k-points, spin-polarised): 15 min on 32 vCPUs (Intel Xeon).", "UppASD, classical Heisenberg Monte Carlo temperature scan with the model's ground state (8 spins and 360 couplings per cell, supercells of some thousands of spins): 1.9 min on 16 vCPUs (AMD EPYC).", "Together these used 8.9 vCPU-hours."]}}